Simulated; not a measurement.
{"formula": "K2Pa2NpSe6", "space_group": "C2/m", "property": "Mössbauer parameters", "of": {"nucleus": "237Np"}, "method": {"name": "r²SCAN+rVV10", "program": "dft", "known_error": "In our tests its isomer shifts missed 6 measured ones by 6 mm/s on average, of a range of 92."}, "notes": ["The parameters are for atoms at rest. They are calculated with harder PAW data than usual. Velocities are for the γ ray of 59.54 keV. The coupling is eQVzz, for the ground level's tabulated quadrupole moment Q of +3886 mb (Stone, IAEA, INDC(NDS)-0833, 2021).", "The isomer shift is against NpAl₂, from the density at the nucleus by a straight line that is fitted to the measured shifts of 6 sites. So few sites, of which only one is in a metal, make the known error itself unsure. The one of Np(VI) was missed by 16 mm/s when it was left out of the fit. We haven't compared this nucleus's calculated couplings with measured ones.", "Spin–orbit coupling is left out, which can move the gradients at and beside Pa and Np. In our tests it moved some heavy elements' by next to nothing, and Bi's in Bi₂Se₃ by over half.", "The gradients are those of the magnetic state, whose order, uneven filling of the orbitals or slight distortion can give a site a gradient or an asymmetry that the structure's symmetry forbids.", "The remaining notes are on the crystal's structure and ground state.", "Few compounds of Pa have been made, so a missing competing phase is likelier than usual.", "A partly filled 5f shell has several states in r²SCAN, and a calculation can end in one that is up to 0.1 eV per atom above the lowest, with another gap and another ranking of the magnetic orders.", "The ground state's moments on protactinium and neptunium are the spins alone, without the orbital moments that spin–orbit coupling brings. The real moments on protactinium and neptunium, and their order, may be quite different, or they may vanish.", "r²SCAN puts the filled 5f levels of protactinium and neptunium too high and the empty ones too low, so the real gap may be much wider than r²SCAN's.", "With spin–orbit coupling a gap in r²SCAN+rVV10 is usually too narrow, so it needn't be nearer the real one than the gap without.", "r²SCAN+rVV10 can choose the wrong magnetic order, or give one to a crystal that really has none."], "caution": "The crystal's structure or ground state is in some doubt; see the notes after the results.", "values": {"sites": {"Np": {"isomer_shift_mm_per_s": 23, "quadrupole_coupling_mm_per_s": null}}}, "structure": {"cell": {"a": 7.365, "b": 12.64, "c": 8.03, "beta": 107.21}, "sites": [["K", "4g", 0, 0.167, 0], ["Pa", "4h", 0, 0.3387, 0.5], ["Np", "2c", 0, 0, 0.5], ["Se", "4i", 0.2632, 0, 0.2868], ["Se", "8j", 0.2351, 0.1708, 0.7058]], "relaxed_in": "r²SCAN+rVV10", "starting_structure": "a calculated one from the Alexandria database"}, "ground_state": {"method": "r²SCAN+rVV10", "program": "dft", "energy_above_hull_meV_per_atom": 53, "magnetic_order": "antiferromagnetic", "kind_of_order_is_decided_in_this_method": false}, "notes_on_the_results": {"notes": ["At Np the calculation gives a quadrupole coupling eQVzz of +25.47 mm/s, from Vzz = +13.0 at 63° to its shortest bond (to Se) and η = 0.27, with Vzz in 10²¹ V/m².", "No quadrupole coupling is given as a value, since the f shell may be partly filled, and this calculation can't be relied on for which of its orbitals are filled.", "No hyperfine field is given, since at Np it usually comes mostly from the 5f electrons' orbital moment, which needs spin–orbit coupling.", "The remaining notes are on the crystal's structure and ground state.", "The magnetic order is undecided, since the lowest states are too close to rank with confidence."]}, "run_times": {"this_property": ["r²SCAN+rVV10 single point with electric field gradients (22 atoms, 54 k-points, spin-polarised, 800 eV cutoff): 7.9 min on 32 vCPUs (Intel Xeon)."]}}